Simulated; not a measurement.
{"formula": "K2TaNbO6", "space_group": "P4mm", "property": "relaxed structure and formation energy", "method": {"name": "r²SCAN", "program": "dft", "known_error": "On oxides and halides in our tests, it missed measured formation enthalpies by 0.07 eV per atom and volumes by 1% on average. Its competing phases and elements may have used any of our builds. Put on one zero, their energies agreed within 0.13 meV per atom in nine of ten, but about one magnetic run in fifty ended in another state."}, "notes": ["A learned potential took the relaxation's first steps, and DFT finished it. No distortion of lower symmetry was looked for, except any that an order of spins or orbitals brings, so the crystal may be unstable against one.", "The values with spin–orbit coupling rest on a further run, with no atom moved. All the others leave it out.", "The hull is built from a list of measured and predicted phases of these elements, in the same method. Most of those were relaxed by a learned potential and then loosely by DFT, which in a few left the potential's cell as it was.", "In our tests the cohesive energies of 22 transition metals missed by 0.4 eV per atom on average, and a compound carries its elements' errors in proportion.", "A label such as O1 counts that element's sites, in the structure's order.", "The formation energy is relative to bcc K, bcc Ta, bcc Nb and O₂ molecules.", "The gap in r²SCAN is typically 20 to 30% too narrow, by our tests."], "structure": {"cell": {"a": 5.633, "c": 4.044}, "sites": [["K", "2c", 0.5, 0, 0], ["Ta", "1a", 0, 0, 0.4922], ["Nb", "1b", 0.5, 0.5, 0.4821], ["O", "1a", 0, 0, 0.0196], ["O", "1b", 0.5, 0.5, 0.0222], ["O", "4d", 0.2498, 0.2498, 0.5179]], "relaxed_in": "r²SCAN", "before_relaxation": {"source": "a calculated one from the Alexandria database", "space_group": "P4mm", "cell": {"a": 5.698, "c": 4.123}, "sites": [["K", "2c", 0.5, 0, 0], ["Ta", "1a", 0, 0, 0.489], ["Nb", "1b", 0.5, 0.5, 0.4825], ["O", "1a", 0, 0, 0.0265], ["O", "1b", 0.5, 0.5, 0.0273], ["O", "4d", 0.2489, 0.2489, 0.5216]]}}, "values": {"formation_energy_eV_per_atom": -2.85, "energy_above_hull_meV_per_atom": 2, "cohesive_energy_eV_per_atom": 6.16, "band_gap_eV": 2.27, "gap_is_direct": false, "least_direct_gap_eV": 2.31, "density_g_per_cm3": 5.8, "volume_Å3_per_atom": 12.83, "magnetic_order": "none", "formation_energy_with_spin_orbit_eV_per_atom": -2.849, "band_gap_with_spin_orbit_eV": 2.25, "least_direct_gap_with_spin_orbit_eV": 2.29, "dimensions_of_bonding": 3, "is_polar": true, "nearest_neighbours_Å": {"Nb–O": 1.86, "Ta–O": 1.91, "K–O": 2.79}, "neighbours": {"K": "12 O (4 at 2.79, 4 at 2.82 and 4 at 2.89 Å) [KO₁₂ cuboctahedron]", "Ta": "6 O (1 at 1.91, 4 at 1.99 and 1 at 2.13 Å) [TaO₆ octahedron, uneven bonds]", "Nb": "6 O (1 at 1.86, 4 at 2.00 and 1 at 2.18 Å) [NbO₆ octahedron, uneven bonds, angles 86 to 94°]", "O1": "2 Ta at 1.91 and 2.13 Å (180° apart) and 4 K at 2.82 Å", "O2": "2 Nb at 1.86 and 2.18 Å (180° apart) and 4 K at 2.82 Å", "O3": "1 Ta at 1.99 Å, 1 Nb at 2.00 Å (Ta–O–Nb 173°) and 4 K (2 at 2.79 and 2 at 2.89 Å)"}, "shortest_distances_of_other_pairs_Å": {"K–Nb": 3.43, "K–Ta": 3.45, "K–K": 3.98, "Ta–Nb": 3.98}, "lowest_mixture_of_other_formulas": [{"formula": "KNbO3", "space_group": "R3m", "share_of_atoms": 0.5, "formation_energy_eV_per_atom": -2.777, "structure_is_from": "the Materials Project"}, {"formula": "KTaO3", "space_group": "Pm-3m", "share_of_atoms": 0.5, "formation_energy_eV_per_atom": -2.928, "structure_is_from": "the Materials Project"}], "energy_above_that_mixture_meV_per_atom": 2}, "measured": ["Measured on KTa0.5Nb0.5O3 (alloy): band gap 3.6 eV."], "notes_on_the_results": {"notes": ["Through its 6 O, Ta shares corners with 2 Ta (Ta–O–Ta 180°) and 4 Nb. Through its 6 O, Nb shares corners with 4 Ta and 2 Nb (Nb–O–Nb 180°). That count leaves out K.", "Another structure of this formula, one from the Materials Project in space group P4/mmm, lies 2 meV per atom above the crystal, which counts as a tie, and has nearly the same volume.", "No moments survive from a start with parallel spins.", "The band gap is indirect, from Z to Γ. The least direct gap lies at Γ."]}, "run_times": {"relaxation_and_ground_state": ["The learned potential PET-MAD, first guess at the structure, which DFT may not use (10 atoms): 11 s on 4 vCPUs (Intel Xeon).", "r²SCAN single point, 2 runs (10 atoms): 10 s (48 k-points) and 17 s (72 k-points, spin-polarised) on 4 vCPUs (Intel Xeon).", "r²SCAN relaxation, 3 runs (10 atoms): from 13 s (72 k-points, 5 steps) to 23 s (300 k-points, 2 steps) on 4 vCPUs (Intel Xeon), summing to 52 s.", "r²SCAN single point with band energies, 2 runs (10 atoms, 72 k-points): 8 s (bands at 6 k-points) and 11 s (bands at 54 k-points) on 4 vCPUs (Intel Xeon).", "r²SCAN+SOC single point with band energies (10 atoms, 48 k-points, bands at 8 k-points): 9 s on 4 vCPUs (AMD EPYC).", "Together these used 7.9 vCPU-minutes."]}}